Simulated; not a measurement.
{"formula": "Sb2Te2S", "space_group": "R-3m", "property": "point defect", "of": {"defect": "Sb vacancy"}, "method": {"name": "HSE06 supercell at one k-point, with the atoms held where r²SCAN+rVV10 left them after a search in PBEsol, and corrected for its size", "program": "VASP 6.6.1, with our DFT code for the band gap and the permittivities, our DFT code for the step to the valence-band top, and pydefect 0.10.1 for the correction", "known_error": "This sort of defect wasn't checked systematically, but donors' levels deeper than 0.1 eV were 0.3 eV from measured ones on average, and anion vacancies' 0.5 eV. Any check of this hybrid's levels against measurement, here or in the notes, used r²SCAN's step from the supercell's highest filled level to the valence-band top. None was repeated with the hybrid's own step, which is used here. That step is calculated in our DFT code, and is taken to be the same in VASP."}, "notes": ["At a charge of −1 or above, the vacancy's holes can bond the anions around it in many ways. So further starting structures brought those anions together, or moved one towards the empty site. The most promising new structures, if any, were also relaxed in r²SCAN+rVV10, and count where it finds them clearly lower. A still lower one isn't ruled out.", "A shallow level's depth isn't the hybrid's own, since the model takes its mass and permittivity from the study in r²SCAN.", "The remaining notes are on the crystal's structure and ground state.", "Without spin–orbit coupling, a narrow gap in r²SCAN+rVV10 of a compound of Sb, Te, Hg or Tl can be too wide as well as too narrow.", "With spin–orbit coupling a gap in r²SCAN+rVV10 is usually too narrow, so it needn't be nearer the real one than the gap without."], "caution": "Some of these results are doubtful; see the notes after them.", "structure": {"cell": {"a": 4.156, "c": 30.055}, "sites": [["Sb", "6c", 0, 0, 0.3887], ["Te", "6c", 0, 0, 0.2199], ["S", "3a", 0, 0, 0]], "relaxed_in": "r²SCAN+rVV10", "starting_structure": "a calculated one from the Alexandria database"}, "values": {"host_band_gap_eV": 0.46, "stable_charges": [0, -1, -2, -3], "transition_levels": [{"charges": "0/-1", "above_valence_band_eV": 0.0, "below_conduction_band_eV": 0.46, "kind": "shallow acceptor"}, {"charges": "-1/-2", "above_valence_band_eV": 0.0, "below_conduction_band_eV": 0.46, "kind": "shallow acceptor"}, {"charges": "-2/-3", "above_valence_band_eV": 0.0, "below_conduction_band_eV": 0.46, "kind": "shallow acceptor"}]}, "ground_state": {"method": "r²SCAN+rVV10", "program": "our DFT code", "energy_above_hull_meV_per_atom": 2, "magnetic_order": "none"}, "notes_on_the_results": {"notes": ["Charges from +1 to −3 were calculated, in a supercell of 50 atoms whose images lie 11.0 Å apart. There, at one mean-value k-point, away from Γ, VASP relaxed 25 defect structures with PBEsol, and then, with r²SCAN+rVV10, the best at each charge that the defect held. A relaxation stops, often at its first step in the second functional, once it is predicted to gain under 4 meV more in the first or 8 meV in the second, and that gain is counted. One that runs out of steps may have up to 50 meV left. The size correction (after Kumagai and Oba) uses a static permittivity of 17 to 156 by axis, from our DFT code's perturbation theory with r²SCAN. That functional gives this crystal a direct gap of only 0.30 eV, so the permittivity is a rough one, from a coarse k-mesh that avoids the points of high symmetry.", "VASP then ran HSE06 on three of the defect's structures and on the perfect cell, with the atoms held. Those are the states that were stable in r²SCAN or might become so, and the hybrid hasn't tested any other charge. The valence-band top is the perfect cell's highest level, moved by HSE06's own step from its k-point to the true top, and the gap of 0.5 eV is HSE06's by our DFT code. Spin–orbit coupling is left out, and may narrow that gap by up to a few tenths of an eV. The step from the perfect cell's highest filled level to the valence-band top is 0.41 eV, by two HSE06 runs in our DFT code on r²SCAN+rVV10's structures: the perfect supercell at its one k-point, and the crystal's own cell on a k-mesh. Having only one k-point shifts that level, usually downwards through the exact exchange, and counting the step from it cancels that error.", "As the Fermi level rises through the gap, the defect's charge goes from 0 to −1, then −2, then −3. (0/−1) is shallow: no deeper state of its hole was found, and a hydrogen-like model with a calculated band mass of 0.17 free-electron masses binds it by under 0.01 eV. (−1/−2) is shallow: no deeper state of its hole was found, and a hydrogen-like model with a calculated band mass of 0.17 free-electron masses binds it by under 0.01 eV. (−2/−3) is shallow: no deeper state of its hole was found, and a hydrogen-like model with a calculated band mass of 0.17 free-electron masses binds it by under 0.01 eV. No positive state was found to be stable in the gap (though the crossing (+1/−3) lies only 0.01 eV inside the valence band).", "Counting from the valence-band top, the study from r²SCAN+rVV10's energies, in the same gap, has (0/−1) shallow, under 0.01 eV from the valence-band top by a hydrogen-like model; (−1/−2) shallow, under 0.01 eV from the valence-band top by a hydrogen-like model; (−2/−3) shallow, under 0.01 eV from the valence-band top by a hydrogen-like model.", "At a charge of −3, its 3 nearest S (at first 2.92 Å away) move about 0.1 Å outwards, and its 3 nearest Te (at first 2.97 Å away) move about 0.1 Å inwards.", "In HSE06 some of the charge is in a band at a charge of −2, so that state is left out.", "These further numbers aren't settled. A state at a charge of −2 isn't counted, since some of the charge is in a band. If it is counted, then by HSE06's own states, at +1, −2 and −3, (−2/−3) lies 0.45 eV inside the valence band. The energy of so spread a hole depends on the cell. At its one k-point, the perfect crystal's highest filled level lies 0.41 eV below the valence-band top, and the hole gains up to 0.09 eV by exchange with itself."]}, "run_times": {"this_property": ["Our DFT code, r²SCAN single point, 2 runs (5 atoms): 6 s (100 k-points) and 8 s (338 k-points) on 4 vCPUs (AMD EPYC).", "Our DFT code, r²SCAN single point with band energies, 4 runs (5 atoms): from 4 s (121 k-points, bands at 4 k-points) to 7 s (169 k-points, bands at 88 k-points) on 4 vCPUs (AMD EPYC), summing to 23 s.", "Our DFT code, HSE06 single point with band energies (5 atoms, 100 k-points, bands at 4 k-points): 38 s on 16 vCPUs (AMD EPYC).", "Our DFT code, r²SCAN DFPT permittivity and Born charges with their ground state (5 atoms, 64 k-points): 3.6 min on 4 vCPUs (AMD EPYC).", "Our DFT code, r²SCAN DFPT Γ-point phonons with their ground state (5 atoms, 64 k-points): 7.0 min on 4 vCPUs (AMD EPYC).", "pydefect, finite-size charge corrections, 30 runs: 2 to 4 s each on 4 vCPUs, summing to 84 s.", "Our DFT code, HSE06 single point of the perfect supercell for the step to the valence-band top (50 atoms, 1 k-point): 11 s on 16 vCPUs (Intel Xeon).", "Our DFT code, HSE06 single point with band edges for the step to the valence-band top (5 atoms, 147 k-points): 8 s on 16 vCPUs (Intel Xeon).", "Its runs, timed or not, include those on the perfect crystal, and the semilocal search for the defect's structures."]}}